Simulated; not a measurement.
{"formula": "LiBaNpN3", "space_group": "Cmcm", "property": "magnetic ground state among collinear orders", "method": {"name": "r²SCAN", "program": "dft", "known_error": "On compounds of Ce, Yb and the actinides in our tests, it told rightly whether a magnet has a net moment or is an antiferromagnet in 29 of 41, and gave moments to 30 of 43 that have no magnetic order."}, "notes": ["The moments are spins alone, and a site's is that within a sphere whose radius is about 0.4 of its atom's shortest bond.", "The values with spin–orbit coupling rest on a further run, with no atom moved and the spins started along c. All the others leave it out. A small change in an actinide's spin doesn't show that the coupling matters little.", "A partly filled 5f shell has several states in r²SCAN, and a calculation can end in one that is up to 0.1 eV per atom above the lowest, with another gap and another ranking of the magnetic orders.", "The moments on neptunium are the spins alone, without the orbital moment, which opposes the spin and is usually as large or larger. The real moments on neptunium, and their order, may be quite different, or they may vanish.", "The fillings of the 5f orbitals in these states weren't compared, so some of the difference between them may not be a coupling of the spins.", "r²SCAN puts the filled 5f levels of neptunium too high and the empty ones too low, so the real gap may be much wider than r²SCAN's.", "With spin–orbit coupling a gap in r²SCAN is usually too narrow, so it needn't be nearer the real one than the gap without."], "caution": "Some of these results are doubtful; see the notes after them.", "structure": {"cell": {"a": 3.495, "b": 11.859, "c": 8.578}, "sites": [["Li", "4c", 0, 0.4628, 0.25], ["Ba", "4c", 0, 0.7316, 0.25], ["Np", "4a", 0, 0, 0], ["N", "4c", 0, 0.0446, 0.25], ["N", "8f", 0, 0.3929, 0.0423]], "relaxed_in": "r²SCAN", "starting_structure": "a calculated one from the Alexandria database"}, "values": {"magnetic_order": "antiferromagnetic", "kind_of_order_is_decided_in_this_method": true, "net_moment_μB_per_formula_unit": 0.0, "site_moments_μB": {"Np": [1.21, -1.21]}, "with_spin_orbit": {"sizes_of_spin_moments_μB": {"Np": 1.09}}, "without_it_on_the_same_k_points": {"sizes_of_spin_moments_μB": {"Np": 1.21}}, "list_of_orders": [{"order": "the ground state's order (spins opposed in all of the Np–Np pairs at 3.49 Å, all at 4.29 Å and half at 6.18 Å)", "energy_meV_per_magnetic_atom": -34}, {"order": "spins opposed in all of the Np–Np pairs at 3.49 Å, half at 4.29 Å and half at 6.18 Å", "energy_meV_per_magnetic_atom": -27}, {"order": "spins opposed in half of the Np–Np pairs at 3.49 Å, all at 4.29 Å and 3/4 at 6.18 Å", "energy_meV_per_magnetic_atom": -23}, {"order": "spins opposed in all of the Np–Np pairs at 3.49 Å, none at 4.29 Å and half at 6.18 Å", "energy_meV_per_magnetic_atom": -19.8}, {"order": "parallel spins", "energy_meV_per_magnetic_atom": 0}]}, "ground_state": {"method": "r²SCAN", "program": "dft", "energy_above_hull_meV_per_atom": 0}, "notes_on_the_results": {"notes": ["By their coarse meshes of k-points, the list's energies can be several meV off.", "Spins are opposed in all of the Np–Np pairs at 3.49 Å and in all at 4.29 Å. The spins form alternating (112) layers, 2.6 Å apart. The pairs that N bridges at over 140° are Np–N–Np at 4.29 Å (152°), all opposed.", "This is the lowest state found from 11 collinear starts. The list's distances and energies, per Np, are from rougher runs with fewer k-points, on the structure relaxed from parallel spins. With the full k-points, and relaxed only where that promised a gain, this state lies 35 meV per Np below parallel spins. Relaxing this order promised next to no gain, so its structure is the one to which the parallel start relaxed. The list leaves out further states, from −15.0 up."]}}